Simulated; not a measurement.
{"formula": "YCuGeSe3", "space_group": "Cmcm", "property": "spin–orbit splittings at the band edges", "method": {"name": "r²SCAN with spin–orbit coupling", "program": "dft", "known_error": "In our tests on 11 semiconductors with no atom heavier than tellurium, r²SCAN's split-off energies were typically 5% under the measured ones (in Carrier and Wei, arXiv:cond-mat/0403409), while its gaps are usually too narrow, and its spin splittings have had only one test against measurement (Sakano et al., arXiv:1205.3005)."}, "notes": ["The bands, and so the gap, were made self-consistent with spin–orbit coupling, with no atom moved.", "The crystal has an inversion, which with time reversal keeps every level twofold, so no band's spins are split.", "Coordinates of k are in the reciprocal axes of the conventional cell.", "The remaining notes are on the crystal's structure and ground state.", "r²SCAN puts Cu's and Ag's filled d levels too high, so such a compound's gap is typically 0.6 to 1.1 eV too narrow, and can close."], "caution": "The crystal's structure or ground state is in some doubt; see the notes after the results.", "values": {"r²SCAN_gap_without_the_coupling_eV": 0.51, "r²SCAN_gap_with_the_coupling_eV": 0.5, "valence_top_at": "zone-boundary point k = (0, 1, 0)", "conduction_bottom_at": "near k = (0.27, 1, 0)", "valence_spin_splitting_meV": 0, "valence_spin_splitting_coefficient_α_eV_Å": 0, "conduction_spin_splitting_meV": 0, "conduction_spin_splitting_coefficient_α_eV_Å": 0}, "structure": {"cell": {"a": 3.896, "b": 13.548, "c": 10.702}, "sites": [["Y", "4a", 0, 0, 0], ["Cu", "4c", 0, 0.4633, 0.25], ["Ge", "4c", 0, 0.8096, 0.25], ["Se", "4c", 0, 0.075, 0.25], ["Se", "8f", 0, 0.3544, 0.0673]], "relaxed_in": "r²SCAN", "starting_structure": "a calculated one from the Open Quantum Materials Database"}, "ground_state": {"method": "r²SCAN", "program": "dft", "energy_above_hull_meV_per_atom": 146, "magnetic_order": "none"}, "notes_on_the_results": {"notes": ["Without the coupling, neither edge is a threefold level that lies clear of the other bands, so no split-off energy is given.", "The remaining notes are on the crystal's structure and ground state.", "The crystal's relaxation moved far from the starting structure."]}, "run_times": {"this_property": ["r²SCAN+SOC single point with band energies (12 atoms, 81 k-points, with a search for the band edges over many further k-points): 27 s on 16 vCPUs (AMD EPYC)."]}}